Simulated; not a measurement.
{"film": "amorphous In₂O₃", "defect": "one or two trapped holes", "method": "Plane-wave PAW DFT in our DFT code, at the one k-point (¼, ¼, ¼) and at the film's own fixed lattice. r²SCAN found the structures, with the middle of a smooth cutoff at 330 eV in the searches and then at 540 eV. HSE06, DD-PBE0 and HISS are single points at those structures, at 510 eV. DD-PBE0 has 1/ε∞ = 0.243 of exact exchange, by the film's calculated ε∞, and HISS is a double range-separated hybrid. An even number of electrons was relaxed without spin, and then tested for a lower magnetic state in r²SCAN, but not in the hybrids. \"HSE06, relaxed\" is no single point, but has each structure converged again in HSE06. At each charge DFT relaxed starting structures about the site. Where a first round of those gave a form of the wanted sort, with an even number of electrons, a learned potential proposed more. The lowest form of that sort was taken, which needn't be the lowest in the cell. Where hops were searched, it then settled, step by step, into any lower minimum that it reaches with its charge kept, either over less than 0.2 eV or, if that minimum is no hop away, by a way no higher than its lowest hop. The film wasn't annealed about it. No atom comes or goes, and charge 0 is the perfect film. At +2 two O are bonded, as a peroxide. The first starts lay within about 3.5 Å of the chosen O, and were followed wherever they relaxed to. At +1 one hole is trapped, within 4.2 Å of the chosen O, and may lie on other atoms. A single hole counts as trapped if two atoms have at least 0.45 of its spin in r²SCAN, by Hirshfeld's moments. r²SCAN tends to spread a hole, and to distort the film too little about it. It may find none where a hybrid would, and the hybrids' single points may bind one too weakly. That, or a missed form, would make the correlation energy U too low. So a hole was also relaxed in HSE06 directly, with the metals pushed back from one O near the defect, and the spin set there. It began from r²SCAN's lowest minimum, or from the form with no hole, and r²SCAN's starts may include its result. In \"HSE06, relaxed\", levels and comparisons between sites take the lower of the two forms, unless that hole went over 4.2 Å away. Where it's over 0.1 eV the lower, those comparisons leave out the other methods' values that involve this charge, as a film's means always do. They leave out those values in every method where HSE06's hole didn't stay at the defect, and r²SCAN's lies over 0.2 eV above one that spread or went elsewhere. A formation energy has the Fermi level at the same method's conduction edge and has Kumagai and Oba's correction for a charge's images. A level (q/q′) is the Fermi level at which those charges' lowest forms tie. Unless they say otherwise, levels are counted from the same method's conduction edge in the perfect cell, with its atoms at rest, so a positive one is in the band. The valence edge is that cell's highest filled level, and a level under it means that the holes would rather be in the band. Two charges' forms may lie at different places, and what is calculated from both then includes the energy of that move. A site that has no such form, as one that traps nothing, has no value. Two sites that lead to one form count once. Each quantity is over the sites that have it in all the methods shown, if there are at least four, and a method that lacks over a fifth of its sites isn't shown. Any groups are by the metals about the defect's anion, or for a level or a filling about the O that was taken out.", "film's_making": "The film is modelled by 7 cubic, periodic and stoichiometric cells of 180 atoms, with no surface and no hydrogen of their own. A learned potential cooled each from a melt, at 30 K/ps from 1,900 to 700 K, at no pressure. Most compositions were cooled more slowly, but those like this one then tend to crystallise. 5 more of this film's cells were dropped for beginning to crystallise. r²SCAN relaxed the cells to zero pressure, though a cube keeps a shear stress of about 1 GPa, and aged them: it put a vacancy (neutral, and +2) or a proton at each O, or a hydride beside each metal atom, relaxed, undid that and relaxed again, and kept any form that was over 0.04 eV lower with no O–O or metal–metal bond. A wider search can still find lower ones. A sputtered or ALD film isn't made so, and its structure may differ.", "known_errors": {"levels": "At 30 sites of ten such defects in three compositions, r²SCAN's search was repeated with up to twice the starts and other random shakes. Of their 55 forms, 51 kept their energy within 0.05 eV. The other four differed by 0.3 to 0.5 eV (20 to 35% of r²SCAN's mean gap), two each way, so a search can miss a lower form. In cells four times as large, relaxed again in r²SCAN at the lower cutoff and with no new search, 55 formation energies moved by 0.13 eV, and 39 levels by 0.12 (root mean squares; both about 9% of that gap). Those of charged added O, of two holes and of two trapped electrons moved by up to 0.5. One lone hole spread further there. At the same structures, 16 r²SCAN levels differed in VASP by 0.04 eV, and 47 formation energies by 0.08 (root mean squares; 3 and 6% of that gap). From each method's conduction edge, 27 two-electron levels of added O, and of N, F or Cl in an O's place, lay on average 0.60 eV higher in r²SCAN than in the RPA with G₀W₀'s edge, and 0.42 higher in HSE06 (20 and 14% of G₀W₀'s gap). DD-PBE0's and HISS's differed from the RPA's by 2 and 4% of it (root mean squares)."}, "lab_check": {"levels": "No energy or level of this defect in an amorphous film was compared with a measurement, so those and their trends with composition are unchecked. We found no sound measured energy of a peroxide of In, Ga or Zn. In crystals, the enthalpies of making Li₂O₂, SrO₂ and BaO₂ from their metals' oxides and O₂ were compared with measured ones, at 298 K and with r²SCAN's harmonic modes. HSE06's were too high by 0.29 eV for each added O (a root mean square; 49% of their size), which misses our bar of 0.2 eV, DD-PBE0's by 49%, HISS's by 41% and r²SCAN's by 27%. HSE06's changes between metals were off by 17% of the measured changes, within our bar of 50%. In crystalline β-Ga₂O₃ a spin resonance is put down to a hole that traps itself on one O, though that is disputed. r²SCAN's search found none there, which is a miss. HSE06's direct relaxation was added after that, and so doesn't count, but traps one, with its level 0.14 eV (3% of the gap) over the valence edge. HSE06's gap of amorphous InGaZnO₄ is 21% under measured ones, and DD-PBE0's and HISS's are 8 to 9% over."}, "density_g/cm³": 6.77, "sites": "7 in 7 cells, each an O that was chosen for having the largest share of its cell's highest filled level in r²SCAN", "mean_gap_eV": {"r²SCAN": 1.04, "HSE06": 1.99, "DD-PBE0": 2.61, "HISS": 2.92, "HSE06, relaxed": 2.07}, "sites_with_a_form_from_r²SCAN's_search,_by_charge": {"+2": 7, "+1": 7}, "the level (+2/0) from the conduction edge, in eV": {"sites": 6, "mean": {"r²SCAN": -0.88, "HSE06": -1.02, "DD-PBE0": -1.3, "HISS": -1.53, "HSE06, relaxed": -1.04}, "standard_deviation": {"r²SCAN": 0.05, "HSE06": 0.06, "DD-PBE0": 0.06, "HISS": 0.11, "HSE06, relaxed": 0.06}, "least": {"r²SCAN": -0.96, "HSE06": -1.09, "DD-PBE0": -1.37, "HISS": -1.63, "HSE06, relaxed": -1.11}, "most": {"r²SCAN": -0.82, "HSE06": -0.91, "DD-PBE0": -1.18, "HISS": -1.34, "HSE06, relaxed": -0.93}}, "the level (+2/+1) from the conduction edge, in eV": {"sites": 6, "mean": {"HSE06, relaxed": -0.79}, "standard_deviation": {"HSE06, relaxed": 0.16}, "least": {"HSE06, relaxed": -1.04}, "most": {"HSE06, relaxed": -0.62}}, "the level (+1/0) from the conduction edge, in eV": {"sites": 7, "mean": {"HSE06, relaxed": -1.29}, "standard_deviation": {"HSE06, relaxed": 0.14}, "least": {"HSE06, relaxed": -1.51}, "most": {"HSE06, relaxed": -1.04}}, "the level (+2/0) over the valence edge, in eV": {"sites": 6, "mean": {"r²SCAN": 0.15, "HSE06": 0.97, "DD-PBE0": 1.31, "HISS": 1.4, "HSE06, relaxed": 1.04}, "standard_deviation": {"r²SCAN": 0.12, "HSE06": 0.09, "DD-PBE0": 0.09, "HISS": 0.07, "HSE06, relaxed": 0.1}, "least": {"r²SCAN": -0.01, "HSE06": 0.86, "DD-PBE0": 1.2, "HISS": 1.33, "HSE06, relaxed": 0.91}, "most": {"r²SCAN": 0.32, "HSE06": 1.09, "DD-PBE0": 1.44, "HISS": 1.5, "HSE06, relaxed": 1.18}}, "the level (+2/+1) over the valence edge, in eV": {"sites": 6, "mean": {"HSE06, relaxed": 1.29}, "standard_deviation": {"HSE06, relaxed": 0.23}, "least": {"HSE06, relaxed": 0.91}, "most": {"HSE06, relaxed": 1.48}}, "the level (+1/0) over the valence edge, in eV": {"sites": 7, "mean": {"HSE06, relaxed": 0.78}, "standard_deviation": {"HSE06, relaxed": 0.1}, "least": {"HSE06, relaxed": 0.6}, "most": {"HSE06, relaxed": 0.91}}, "the correlation energy U, which is the second electron's level less the first's, in eV": {"sites": 6, "mean": {"HSE06, relaxed": -0.5}, "standard_deviation": {"HSE06, relaxed": 0.3}, "least": {"HSE06, relaxed": -0.89}, "most": {"HSE06, relaxed": 0.0}}, "the formation energy at charge +2, in eV": {"sites": 6, "mean": {"r²SCAN": 1.76, "HSE06": 2.05, "DD-PBE0": 2.6, "HISS": 3.06, "HSE06, relaxed": 2.08}, "standard_deviation": {"r²SCAN": 0.09, "HSE06": 0.13, "DD-PBE0": 0.12, "HISS": 0.22, "HSE06, relaxed": 0.12}, "least": {"r²SCAN": 1.63, "HSE06": 1.81, "DD-PBE0": 2.37, "HISS": 2.67, "HSE06, relaxed": 1.86}, "most": {"r²SCAN": 1.91, "HSE06": 2.18, "DD-PBE0": 2.73, "HISS": 3.26, "HSE06, relaxed": 2.22}}, "the formation energy at charge +1, in eV": {"sites": 7, "mean": {"HSE06, relaxed": 1.29}, "standard_deviation": {"HSE06, relaxed": 0.14}, "least": {"HSE06, relaxed": 1.04}, "most": {"HSE06, relaxed": 1.51}}}